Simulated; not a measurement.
{"formula": "Ti2PdN", "space_group": "P6_3/mmc", "property": "Bader charges", "method": {"name": "r²SCAN, with Bader's analysis of the density", "program": "our DFT code", "known_error": "In our tests on over 100 crystals, our DFT code's and VASP's mean charges of an element differed by 0.01 e in the median, and by about 0.3 e at most, in perchlorates, where our DFT code's match a calculation with all the electrons."}, "notes": ["A Bader charge is not an oxidation state: in a salt it's usually smaller, and in an alloy it also counts how the atoms share the space.", "Our own script averages the atoms' charges, and gives any maximum of the density on a bond between two like atoms of a non-metal or metalloid to those atoms.", "Electrons between the atoms, as in an electride, count as an atom's unless the density has a maximum there."], "structure": {"cell": {"a": 2.965, "c": 13.308}, "sites": [["Ti", "4f", "1/3", "2/3", 0.5883], ["Pd", "2c", "1/3", "2/3", 0.25], ["N", "2a", 0, 0, 0]], "relaxed_in": "r²SCAN", "starting_structure": "a calculated one, made by putting other elements into a structure from the Materials Project or the Crystallography Open Database and relaxing it with the learned potential PET-OMat"}, "values": {"mean_charges_e": {"Ti": 1.52, "Pd": -1.17, "N": -1.88}, "mean_basin_volumes_Å3": {"Ti": 9.4, "Pd": 20.9, "N": 11.1}}, "ground_state": {"method": "r²SCAN", "program": "our DFT code", "energy_above_hull_meV_per_atom": 53, "magnetic_order": "none"}, "notes_on_the_results": {"notes": ["The remaining notes are on the crystal's structure and ground state.", "Another structure of this formula, one from Alexandria in space group Cmcm, lies 31 meV per atom below the crystal."]}, "run_times": {"this_property": ["Our DFT code, r²SCAN single point with Bader charges (8 atoms, 1,156 k-points): 38 s on 4 vCPUs (Intel Xeon)."]}}